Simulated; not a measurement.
{"formula": "CH4LaNaO7P2", "space_group": "P2_1/c", "property": "electric field gradients and quadrupole couplings", "method": {"name": "r²SCAN+rVV10", "program": "dft", "known_error": "In our tests on 74 crystals, 83 quadrupole couplings of various elements lay typically 10% from the measured ones, and within 25% four times in five, though small ones can be far off."}, "notes": ["The gradients are for atoms at rest. Vzz is the tensor's principal value of largest size. A coupling is the size of eQVzz/h, for the isotope's tabulated quadrupole moment Q (Stone, IAEA, INDC(NDS)-0833, 2021). A site's number counts its element's sites in the structure's order.", "Our tests had no ²H. Where water or a CH₃, NH₃ or NH₄ group turns, a measured coupling is an average, and can be far smaller.", "The remaining notes are on the crystal's structure and ground state.", "The gap in r²SCAN+rVV10 is typically 20 to 30% too narrow, by our tests."], "caution": "Some of these results are doubtful; see the notes after them.", "values": {"sites": {"Na": {"Vzz_1e21_V_per_m2": -0.9, "asymmetry": 0.83, "Vzz_axis": "at 18° to its shortest bond (to O)", "isotope": "23Na", "quadrupole_coupling_size_MHz": 2.25, "highest_NQR_line_MHz": 1.25}, "La": {"Vzz_1e21_V_per_m2": 8.35, "asymmetry": 0.18, "isotope": "139La", "quadrupole_coupling_size_MHz": 41.6, "highest_NQR_line_MHz": 8.89}, "H1": {"Vzz_1e21_V_per_m2": 3.55, "asymmetry": 0.12, "isotope": "2H", "quadrupole_coupling_size_MHz": 0.245, "highest_NQR_line_MHz": 0.191}, "H2": {"Vzz_1e21_V_per_m2": 4.04, "asymmetry": 0.09, "isotope": "2H", "quadrupole_coupling_size_MHz": 0.279, "highest_NQR_line_MHz": 0.215}, "H3": {"Vzz_1e21_V_per_m2": 2.76, "asymmetry": 0.03, "isotope": "2H", "quadrupole_coupling_size_MHz": 0.191, "highest_NQR_line_MHz": 0.144}, "H4": {"Vzz_1e21_V_per_m2": 2.76, "asymmetry": 0.01, "isotope": "2H", "quadrupole_coupling_size_MHz": 0.191, "highest_NQR_line_MHz": 0.144}, "C": {"Vzz_1e21_V_per_m2": 0.14, "asymmetry": 0.43}, "P1": {"Vzz_1e21_V_per_m2": 1.62, "asymmetry": 0.3}, "P2": {"Vzz_1e21_V_per_m2": 0.45, "asymmetry": 0.96}, "O1": {"Vzz_1e21_V_per_m2": 7.51, "asymmetry": 0.34, "isotope": "17O", "quadrupole_coupling_size_MHz": 4.65, "highest_NQR_line_MHz": 1.36}, "O2": {"Vzz_1e21_V_per_m2": -14.0, "asymmetry": 0.82, "isotope": "17O", "quadrupole_coupling_size_MHz": 8.64, "highest_NQR_line_MHz": 2.35}, "O3": {"Vzz_1e21_V_per_m2": 7.11, "asymmetry": 0.12, "isotope": "17O", "quadrupole_coupling_size_MHz": 4.4, "highest_NQR_line_MHz": 1.32}, "O4": {"Vzz_1e21_V_per_m2": 7.42, "asymmetry": 0.24, "isotope": "17O", "quadrupole_coupling_size_MHz": 4.6, "highest_NQR_line_MHz": 1.36}, "O5": {"Vzz_1e21_V_per_m2": 7.51, "asymmetry": 0.31, "isotope": "17O", "quadrupole_coupling_size_MHz": 4.65, "highest_NQR_line_MHz": 1.37}, "O6": {"Vzz_1e21_V_per_m2": 7.87, "asymmetry": 0.21, "isotope": "17O", "quadrupole_coupling_size_MHz": 4.87, "highest_NQR_line_MHz": 1.45}, "O7": {"Vzz_1e21_V_per_m2": 7.67, "asymmetry": 0.26, "isotope": "17O", "quadrupole_coupling_size_MHz": 4.75, "highest_NQR_line_MHz": 1.41}}}, "structure": {"cell": {"a": 6.828, "b": 14.884, "c": 6.758, "beta": 90.09}, "sites": [["Na", "4e", 0.1889, 0.0391, 0.1476], ["La", "4e", 0.322, 0.5993, 0.1077], ["H", "4e", 0.0486, 0.7267, 0.3742], ["H", "4e", 0.1137, 0.6535, 0.513], ["H", "4e", 0.1974, 0.2173, 0.8854], ["H", "4e", 0.3318, 0.2439, 0.6731], ["C", "4e", 0.2965, 0.1892, 0.7746], ["P", "4e", 0.1704, 0.1034, 0.6389], ["P", "4e", 0.4758, 0.6576, 0.608], ["O", "4e", 0.0091, 0.6477, 0.952], ["O", "4e", 0.0545, 0.661, 0.3834], ["O", "4e", 0.1224, 0.025, 0.7794], ["O", "4e", 0.3114, 0.066, 0.4796], ["O", "4e", 0.3647, 0.5932, 0.7431], ["O", "4e", 0.3657, 0.7459, 0.5784], ["O", "4e", 0.4796, 0.1131, 0.091]], "relaxed_in": "r²SCAN+rVV10", "starting_structure": "a measured one from the Crystallography Open Database"}, "ground_state": {"method": "r²SCAN+rVV10", "program": "dft", "energy_above_hull_meV_per_atom": 71, "magnetic_order": "none"}, "notes_on_the_results": {"notes": ["Where the asymmetry is near 1, Vzz's sign and axis say little.", "The remaining notes are on the crystal's structure and ground state.", "Started from a learned potential's guess instead, DFT relaxes the crystal into another form, with space group P2_1/c and 10.77 Å³ per atom, which is 3 meV per atom lower."]}, "run_times": {"this_property": ["r²SCAN+rVV10 single point with electric field gradients (64 atoms, 60 k-points): 33 s on 16 vCPUs (AMD EPYC)."]}}